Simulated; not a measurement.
{"formula": "Ba2Pd5P", "space_group": "I4mm", "property": "orbital make-up of the electronic states", "method": {"name": "r²SCAN, with Löwdin's projections of the states", "program": "our DFT code", "known_error": "In our tests on 61 crystals, our DFT code and VASP agreed within 0.05 eV on a centre and 1 point on a share nine times in ten, but another choice of orbitals often changes a share by 10 to 60% of itself, and typically moves a centre by 0.1 eV, or by 0.3 for an early metal's d and 0.7 for a metal's p."}, "notes": ["Our DFT code projects the states on free atoms' orbitals, made orthogonal by Löwdin's method, and our own script averages over energy, so counts and shares are approximate.", "A shell's centre is the mean energy of the middle 80% of its filled states, over all its element's atoms, and its marks are the means around their 10% and 90% points. Its count includes its share of the bonds, so a formally empty shell has one too.", "Energies are from the Fermi level, and states are counted down to −12 eV, or −17 for Ba 5p and P 3p. A shell may have gaps between its marks, so its centre is a mean and needn't be a level. Weight in a distant band can pull a mark far out, and the centre too.", "Densities of states are of both spins, and are converged to about 5%, except beside narrow peaks and in dips. Those at the Fermi level are averaged over about 0.1 eV, so beside a steep edge they take in its tail.", "The rest of the states lies in shells that aren't named, such as most elements' outer s, or in no orbital, as between the atoms. Most metals' empty p shells aren't projected on, so their neighbours' counts and shares take in part of that weight.", "The empty d shell of Ba is projected on for the shares, and not for the counts.", "The d shell of Ba is wide enough to take in part of the neighbours' states, so its weight at the Fermi level can be too high.", "These states are calculated without spin–orbit coupling, which would split Ba 5p."], "values": {"filled_shells": {"Ba 5p": {"electrons_per_atom": 6.0, "centre_eV": -13.44, "lower_mark_eV": -13.8, "upper_mark_eV": -12.3}, "Pd 4d": {"electrons_per_atom": 9.5, "centre_eV": -2.68, "lower_mark_eV": -4.2, "upper_mark_eV": -1.5}, "P 3p": {"electrons_per_atom": 3.8, "centre_eV": -3.97, "lower_mark_eV": -5.6, "upper_mark_eV": -0.5}}, "states_at_the_fermi_level_per_eV_per_atom": 0.23, "mean_states_per_eV_per_atom_in_ranges_from_the_fermi_level": {"−1.5 to 0 eV": 0.56, "−0.3 to 0 eV": 0.26, "0 to 0.3 eV": 0.24, "0 to 1.5 eV": 0.28}, "shares_at_the_fermi_level_percent": {"Pd 4d": 54, "P 3p": 20, "Ba 5d": 11, "the rest": 15}, "states_at_the_fermi_level_per_eV_per_atom_of_its_element": {"Ba 5d": 0.099, "Pd 4d": 0.2, "P 3p": 0.38}}, "structure": {"cell": {"a": 5.919, "c": 10.273}, "sites": [["Ba", "4b", 0, 0.5, 0], ["Pd", "2a", 0, 0, 0.0629], ["Pd", "8c", 0.2368, 0.2368, 0.2515], ["P", "2a", 0, 0, 0.8278]], "relaxed_in": "r²SCAN", "starting_structure": "a calculated one from the Open Quantum Materials Database"}, "ground_state": {"method": "r²SCAN", "program": "our DFT code", "energy_above_hull_meV_per_atom": 59, "magnetic_order": "none"}, "notes_on_the_results": {"notes": ["Within 1.5 eV of the Fermi level the density of states, per eV and atom and averaged over about 0.1 eV, is highest (1.31) at the lower end of that range. Within 1.5 eV of the Fermi level it is lowest (0.11) at +0.65 eV."]}, "run_times": {"this_property": ["Our DFT code, r²SCAN single point with density of states, 2 runs (8 atoms, 7×7×7 k-mesh, 13×13×13 k-mesh for the density of states): 32 to 35 s each on 16 vCPUs (AMD EPYC).", "Of these, the runs added for the analysis of the shells (methods run: r²SCAN) used 9.3 vCPU-minutes.", "Of these, the runs added for the analysis of the Fermi level (methods run: r²SCAN) used 8.5 vCPU-minutes.", "A calculation may also rest on runs that weren't added for it."]}}